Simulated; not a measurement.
{"formula": "Cu2In2O5", "space_group": "Pna2_1", "property": "electric field gradients and quadrupole couplings", "method": {"name": "r²SCAN", "program": "dft", "known_error": "In our tests on 74 crystals, none a known magnet or with a U, 83 quadrupole couplings lay typically 10% from the measured ones, but small ones can be far off, and in four salts with nearly degenerate d orbitals Fe's Mössbauer splittings were mostly 1.6 to 3 times too large."}, "notes": ["The gradients are for atoms at rest. Vzz is the tensor's principal value of largest size. A coupling is the size of eQVzz/h, for the isotope's tabulated quadrupole moment Q (Stone, IAEA, INDC(NDS)-0833, 2021). A site's number counts its element's sites in the structure's order.", "Spin–orbit coupling is left out, which can move the gradients at and beside In. In our tests it moved some heavy elements' by next to nothing, and Bi's in Bi₂Se₃ by over half.", "The gradients are those of the magnetic state, whose order, uneven filling of the orbitals or slight distortion can give a site a gradient or an asymmetry that the structure's symmetry forbids. Where it makes a site's atoms differ, the largest is given. An NQR line leaves out the hyperfine field of that order, which would split it.", "The remaining notes are on the crystal's structure and ground state.", "r²SCAN can choose the wrong magnetic order, or give one to a crystal that really has none."], "caution": "Some of these results are doubtful; see the notes after them.", "values": {"sites": {"Cu1": {"Vzz_1e21_V_per_m2": -7.21, "asymmetry": 0.34, "Vzz_axis": "at 74° to its shortest bond (to O)", "isotope": "63Cu", "quadrupole_coupling_size_MHz": 38.4, "highest_NQR_line_MHz": 19.6}, "Cu2": {"Vzz_1e21_V_per_m2": -6.7, "asymmetry": 0.35, "Vzz_axis": "at 74° to its shortest bond (to O)", "isotope": "63Cu", "quadrupole_coupling_size_MHz": 35.7, "highest_NQR_line_MHz": 18.2}, "In1": {"Vzz_1e21_V_per_m2": 5.15, "asymmetry": 0.41, "isotope": "115In", "quadrupole_coupling_size_MHz": 96.1, "highest_NQR_line_MHz": 15.8}, "In2": {"Vzz_1e21_V_per_m2": 5.96, "asymmetry": 0.34, "isotope": "115In", "quadrupole_coupling_size_MHz": 111, "highest_NQR_line_MHz": 18.4}, "O1": {"Vzz_1e21_V_per_m2": -2.25, "asymmetry": 0.84, "isotope": "17O", "quadrupole_coupling_size_MHz": 1.4, "highest_NQR_line_MHz": 0.379}, "O2": {"Vzz_1e21_V_per_m2": -2.05, "asymmetry": 0.32, "isotope": "17O", "quadrupole_coupling_size_MHz": 1.27, "highest_NQR_line_MHz": 0.373}, "O3": {"Vzz_1e21_V_per_m2": 1.62, "asymmetry": 0.32, "isotope": "17O", "quadrupole_coupling_size_MHz": 1.0, "highest_NQR_line_MHz": 0.295}, "O4": {"Vzz_1e21_V_per_m2": -1.59, "asymmetry": 0.51, "isotope": "17O", "quadrupole_coupling_size_MHz": 0.981, "highest_NQR_line_MHz": 0.281}, "O5": {"Vzz_1e21_V_per_m2": 2.05, "asymmetry": 0.86, "isotope": "17O", "quadrupole_coupling_size_MHz": 1.27, "highest_NQR_line_MHz": 0.344}}}, "structure": {"cell": {"a": 10.576, "b": 3.296, "c": 12.301}, "sites": [["Cu", "4a", 0.0095, 0.1631, 0], ["Cu", "4a", 0.2401, 0.3466, 0.1062], ["In", "4a", 0.0384, 0.2907, 0.718], ["In", "4a", 0.2117, 0.2885, 0.3886], ["O", "4a", 0.071, 0.2115, 0.1503], ["O", "4a", 0.0776, 0.7755, 0.3593], ["O", "4a", 0.1244, 0.1893, 0.5528], ["O", "4a", 0.1723, 0.7911, 0.7467], ["O", "4a", 0.1787, 0.295, 0.9558]], "relaxed_in": "r²SCAN", "starting_structure": "a measured one from the Crystallography Open Database"}, "ground_state": {"method": "r²SCAN", "program": "dft", "energy_above_hull_meV_per_atom": 25, "magnetic_order": "antiferromagnetic"}, "notes_on_the_results": {"notes": ["By Löwdin's projections, Cu1's d orbitals hold 9.32 electrons, and dxy + dx²−y² − (dxz + dyz)/2 − dz² is −0.54, with z along the axis of Vzz; Cu2's d orbitals hold 9.32 electrons, and dxy + dx²−y² − (dxz + dyz)/2 − dz² is −0.54, with z along the axis of Vzz. These counts move charge from anions to cations, so they compare only between sites with like neighbours, and to about 0.03 electron. A positive imbalance makes Vzz more positive, but uneven p orbitals, which aren't counted, often outweigh it.", "Where the asymmetry is near 1, Vzz's sign and axis say little.", "The remaining notes are on the crystal's structure and ground state.", "Without a U, the gap in r²SCAN of a compound with moments on an open d shell can be several times too narrow."]}, "run_times": {"this_property": ["r²SCAN single point with electric field gradients (36 atoms, 108 k-points, spin-polarised): 99 s on 16 vCPUs (AMD EPYC).", "r²SCAN single point (36 atoms, 108 k-points, spin-polarised): 2.1 min on 16 vCPUs (AMD EPYC).", "Together these used 61 vCPU-minutes."]}}